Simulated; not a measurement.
{"formula": "GdRu2Al10", "space_group": "Cmcm", "property": "Mössbauer parameters", "of": {"nucleus": "99Ru"}, "method": {"name": "r²SCAN", "program": "dft", "known_error": "In our tests its isomer shifts missed 11 measured ones by 0.06 mm/s on average, of a range of 1.9."}, "notes": ["The parameters are for atoms at rest. Velocities are for the γ ray of 89.4 keV. The coupling is eQVzz, for the excited level's tabulated quadrupole moment Q of +231 mb (Stone, IAEA, INDC(NDS)-0833, 2021).", "The hyperfine field rests on the calculated magnetic order, leaves out its orbital and dipolar parts, which can be as large, and isn't given as a value. In our tests on two oxides, with parallel spins, it was 0.9 and 2.9 times the measured one.", "The isomer shift is against Ru metal, from the density at the nucleus by a straight line that is fitted to the measured shifts of 11 sites. Four of those are complex ions, which we calculated in salts of our own choice. We haven't compared this nucleus's calculated couplings with measured ones.", "Spin–orbit coupling is left out, which can move the gradients at and beside Gd. In our tests it moved some heavy elements' by next to nothing, and Bi's in Bi₂Se₃ by over half.", "The gradients are those of the magnetic state, whose order, uneven filling of the orbitals or slight distortion can give a site a gradient or an asymmetry that the structure's symmetry forbids.", "The remaining notes are on the crystal's structure and ground state.", "r²SCAN can choose the wrong magnetic order in a metal."], "structure": {"cell": {"a": 9.032, "b": 10.213, "c": 9.096}, "sites": [["Gd", "4c", 0, 0.1258, 0.25], ["Ru", "8d", 0.25, 0.25, 0], ["Al", "8e", 0.2263, 0, 0], ["Al", "8f", 0, 0.1587, 0.6004], ["Al", "8f", 0, 0.377, 0.0503], ["Al", "8g", 0.1497, 0.6304, 0.25], ["Al", "8g", 0.2258, 0.3646, 0.25]], "relaxed_in": "r²SCAN", "starting_structure": "a calculated one from the Materials Project"}, "values": {"sites": {"Ru": {"isomer_shift_mm_per_s": -0.34, "quadrupole_coupling_mm_per_s": 0.16, "Vzz_1e21_V_per_m2": 2.05, "asymmetry": 0.31, "Vzz_axis": "at 25° to its shortest bond (to Al)", "contact_hyperfine_field_T": null}}}, "ground_state": {"method": "r²SCAN", "program": "dft", "energy_above_hull_meV_per_atom": 0, "magnetic_order": "antiferromagnetic"}, "notes_on_the_results": {"notes": ["At Ru the calculation gives a contact hyperfine field of size 5.7 T.", "By Löwdin's projections, Ru's d orbitals hold 7.68 electrons, and dxy + dx²−y² − (dxz + dyz)/2 − dz² is +0.01, with z along the axis of Vzz. These counts move charge from anions to cations, so they compare only between sites with like neighbours, and to about 0.03 electron. A positive imbalance makes Vzz more positive, but uneven p orbitals, which aren't counted, often outweigh it."]}, "run_times": {"this_property": ["r²SCAN single point with electric field gradients, 4 runs (52 atoms, spin-polarised): from 7.9 min to 31 min (both of those: 128 k-points) on 32 vCPUs, summing to 66 min.", "r²SCAN single point (52 atoms, 120 k-points, spin-polarised): 5.9 min on 16 vCPUs (AMD EPYC).", "Together these used 37 vCPU-hours."]}}